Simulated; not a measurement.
{"formula": "VPt3", "space_group": "Pm-3m", "property": "pair of antisites", "of": {"defect": "Pt and V on each other's sites", "charge": 0}, "method": {"name": "r²SCAN supercell, relaxed in a fixed cell", "program": "dft", "known_error": "It wasn't checked against measurement; in seven tests a larger cell changed it by up to 0.34 eV, and may change it by more where the two atoms aren't neighbours or leave their sites."}, "notes": ["Two nearby atoms of unlike elements, from among Pt and V, were exchanged in a ferromagnetic supercell of 48 atoms that repeats every 9.6 Å, and all atoms were relaxed in the fixed cell.", "The values leave out spin–orbit coupling.", "The remaining notes are on the crystal's structure and ground state.", "r²SCAN can give a metal moments that are too large, or that the real one lacks, and can choose the wrong order."], "structure": {"cell": {"a": 3.899}, "sites": [["V", "1a", 0, 0, 0], ["Pt", "3c", 0, 0.5, 0.5]], "relaxed_in": "r²SCAN", "starting_structure": "a measured one from the Crystallography Open Database"}, "values": {"energy_to_exchange_two_nearby_atoms_eV": 1.11}, "ground_state": {"method": "r²SCAN", "program": "dft", "energy_above_hull_meV_per_atom": 0, "magnetic_order": "ferromagnetic"}, "notes_on_the_results": {"notes": ["The pair is Pt–V (2.76 Å), whose exchange takes 1.11 eV.", "The mean distance to the atoms that were nearest to each site goes from 2.76 to 2.73 Å with V on Pt's site and from 2.76 to 2.79 Å with Pt on V's site.", "The exchanged atoms' moments: V +1.2 μB, against +1.7 on its own site. Each is counted in a sphere whose size follows the atom's shortest bond, so part of a change can come from that. It changes the crystal's net moment by −0.39 μB.", "A learned potential (PET-OMat) gave DFT its first guess, and found no other low minimum by pushing the atoms around this pair, leaving aside any in which it goes back."]}, "run_times": {"this_property": ["The learned potential PET-OMat, relaxations of a supercell with an antisite pair (48 atoms, 1 defect position): 15 s on 16 vCPUs (Intel Xeon).", "r²SCAN relaxation in a fixed cell, 2 runs (48 atoms, 3×3×3 k-mesh, spin-polarised): 12 min (5 steps) and 19 min (4 steps) on 16 vCPUs (AMD EPYC).", "r²SCAN single point, 3 runs (48 atoms, 3×3×3 k-mesh, spin-polarised): 4.4 to 12 min each on 16 vCPUs, summing to 27 min.", "r²SCAN single point, 2 runs (4 atoms, spin-polarised): 12 s (324 k-points) and 70 s (2,592 k-points) on 4 vCPUs (AMD EPYC).", "r²SCAN single point (48 atoms, 6×6×6 k-mesh, spin-polarised): 63 min on 32 vCPUs (Intel Xeon).", "Together these used 49 vCPU-hours.", "Its runs, timed or not, include those on the perfect crystal."]}}